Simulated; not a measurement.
{"formula": "Bi2MgO5", "space_group": "Cmcm", "property": "orbital make-up of the electronic states", "method": {"name": "r²SCAN, with Löwdin's projections of the states", "program": "our DFT code", "known_error": "In our tests on 61 crystals, our DFT code and VASP agreed within 0.05 eV on a centre and 1 point on a share nine times in ten, but another choice of orbitals often changes a share by 10 to 60% of itself, and typically moves a centre by 0.1 eV, or by 0.3 for an early metal's d and 0.7 for a metal's p."}, "notes": ["Our DFT code projects the states on free atoms' orbitals, made orthogonal by Löwdin's method, and our own script averages over energy, so counts and shares are approximate.", "A shell's centre is the mean energy of the middle 80% of its filled states, over all its element's atoms, and its marks are the means around their 10% and 90% points. Its count includes its share of the bonds, so a formally empty shell has one too.", "What a shell has below the lowest energy that is counted, as in the 2s bands of N, O and F, is left out, so its count can be short.", "Energies are from the Fermi level, and states are counted down to −12 eV, or −17 for Bi 6s. A shell may have gaps between its marks, so its centre is a mean and needn't be a level. Weight in a distant band can pull a mark far out, and the centre too.", "Densities of states are of both spins, and are converged to about 5%, except beside narrow peaks and in dips. Those at the Fermi level are averaged over about 0.1 eV, so beside a steep edge they take in its tail.", "The rest of the states lies in shells that aren't named, such as most elements' outer s, or in no orbital, as between the atoms. Most metals' empty p shells aren't projected on, so their neighbours' counts and shares take in part of that weight.", "These states are calculated without spin–orbit coupling, which would split Bi 6p."], "caution": "The crystal's structure or ground state is in some doubt; see the notes after the results.", "values": {"filled_shells": {"Bi 6s": {"electrons_per_atom": 1.4, "centre_eV": -9.18, "lower_mark_eV": -11.3, "upper_mark_eV": -1.0}, "Bi 6p": {"electrons_per_atom": 1.2, "centre_eV": -5.01, "lower_mark_eV": -6.2, "upper_mark_eV": -3.1}, "O 2p": {"electrons_per_atom": 5.0, "centre_eV": -3.52, "lower_mark_eV": -6.4, "upper_mark_eV": -2.0}}, "states_at_the_fermi_level_per_eV_per_atom": 0.28, "mean_states_per_eV_per_atom_in_ranges_from_the_fermi_level": {"−1.5 to 0 eV": 0.16, "−0.3 to 0 eV": 0.28, "0 to 0.3 eV": 0.32, "0 to 1.5 eV": 0.17}, "shares_at_the_fermi_level_percent": {"O 2p": 67, "Bi 6s": 26, "Bi 6p": 3, "the rest": 4}, "states_at_the_fermi_level_per_eV_per_atom_of_its_element": {"Bi 6s": 0.29, "Bi 6p": 0.033, "O 2p": 0.3}}, "structure": {"cell": {"a": 4.254, "b": 10.679, "c": 10.881}, "sites": [["Bi", "8f", 0, 0.1384, 0.0722], ["Mg", "4c", 0, 0.8128, 0.25], ["O", "4c", 0, 0.2434, 0.25], ["O", "8f", 0, 0.0559, 0.6143], ["O", "8f", 0, 0.3127, 0.5823]], "relaxed_in": "r²SCAN", "starting_structure": "a calculated one from the Alexandria database"}, "ground_state": {"method": "r²SCAN", "program": "our DFT code", "energy_above_hull_meV_per_atom": 135, "magnetic_order": "none"}, "notes_on_the_results": {"notes": ["Within 1.5 eV of the Fermi level the density of states, per eV and atom and averaged over about 0.1 eV, is highest (0.32) at +0.15 eV. It stays above half of that from −0.47 to +0.68 eV. Within 1.5 eV of the Fermi level it is lowest (0.000) at the upper end of that range.", "The remaining notes are on the crystal's structure and ground state.", "Another structure of this formula, one from the Materials Project in space group Pbca, lies 101 meV per atom below the crystal.", "By the formula's charges, its Bi has a partly filled s shell, so in the real crystal those ions may split into two valences and open a gap. In our tests BaBiO₃, SrBiO₃ and BiO₂ were metals with one Bi site, but had gaps in lower forms with two."]}, "run_times": {"this_property": ["Our DFT code, r²SCAN single point with density of states (16 atoms, 324 k-points, 1,734-point k-mesh for the density of states): 38 s on 16 vCPUs (AMD EPYC)."]}}